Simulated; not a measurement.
{"formula": "La2GaGe3", "space_group": "Fmmm", "property": "optical response and colour of a metal", "method": {"name": "r²SCAN", "program": "dft", "known_error": "In our tests on 21 metals, its reflectance near 633 nm missed the measured one by 4 percentage points in the median, but by 19 to 28 in copper, TiN and AuAl₂, and in an earlier test by 38 in VN."}, "notes": ["The spectrum is that of independent particles, without local fields or spin–orbit coupling. The free electrons' damping isn't calculated, but taken as 0.1 eV. The transitions between bands are smeared by 0.1 eV, and their lifetimes, which would smooth peaks and dips, are left out.", "A reflectance is a flat surface's at normal incidence, and the colour is that of its mirror reflection in daylight. They and ε are means over polarisations. The film is free-standing and has that mean ε, and the sunlight is AM1.5G. The sphere is far smaller than the wavelength, and a value for a range is a mean over photon energy. The dip is the lowest clear local minimum from 390 to 750 nm, and its place is only rough.", "r²SCAN misplaces the f levels of La, so the transitions from or to them are unreliable.", "The lowest plasmon is taken as the first energy at which ε₁ rises through zero with an ε₂ under 2, or under 5 if that zero is sharp. The strongest peak of energy loss can lie far higher. Over 8 eV ε₁ often grazes zero, so the plasmon can be many eV wide, and another zero could have counted. Its energy hasn't been tested against measurement."], "structure": {"cell": {"a": 8.704, "b": 8.382, "c": 15.685}, "sites": [["La", "8f", 0.25, 0.25, 0.25], ["La", "8g", 0.2459, 0, 0], ["Ga", "8i", 0, 0, 0.3342], ["Ge", "8i", 0, 0, 0.1749], ["Ge", "16m", 0, 0.2503, 0.416]], "relaxed_in": "r²SCAN", "starting_structure": "a calculated one from the Alexandria database"}, "values": {"unscreened_plasma_energy_of_free_electrons_eV": 3.82, "least_unscreened_plasma_energy_over_polarisations_eV": 3.33, "polarisation_of_plasmon_and_onset": "along c", "lowest_plasmon_eV": 13.45, "interband_onset_eV": null, "reflectance_percent": {"450 nm": 47, "550 nm": 52, "633 nm": 57, "650 nm": 59}, "permittivity_at_633_nm": {"ε1": -6.5, "ε2": 16}, "dip_in_reflectance": {"wavelength_nm": 410, "reflectance_percent": 44}, "interband_ε2": {"0.5 eV": 80, "0.75 eV": 47, "1 eV": 40, "1.25 eV": 34, "1.5 eV": 26, "2 eV": 15, "3 eV": 11, "5 eV": 7.0}, "plasmonic_quality_−ε1/ε2_at_633_nm": 0.4, "colour_CIELAB": {"L*": 78, "a*": 0, "b*": 5, "C*": 5}, "sunlight_absorbed_by_an_opaque_piece_percent": 40, "daylight_through_a_10_nm_film_percent": 29, "width_of_hyperbolic_range_eV": 0.0, "absorption_of_a_small_sphere_in_water_um2_per_um3": {"400 to 700 nm": 18, "700 to 1350 nm": 4.8}, "mean_interband_ε2_from_800_to_2500_nm": 42}, "ground_state": {"method": "r²SCAN", "program": "dft", "energy_above_hull_meV_per_atom": 56, "magnetic_order": "none"}, "notes_on_the_results": {"notes": ["The free electrons' plasma energy is 3.82 eV (3.3 along a, 3.5 along b and 4.5 along c). The plasmon is given for light polarised along c, where the crystal conducts best. That polarisation's ε₁ first rises through zero at 3.51 eV, but with an ε₂ of 11 that is too damped to count as a plasmon. The lowest zero that is sharp, or has little loss, is the plasmon at 13.45 eV.", "For light polarised along c, the ε₂ of the transitions between bands is already over 1 at 0.3 eV, the lowest energy that is looked at, so no onset is given. A clear window, in which it stays under 1 just above the plasmon, is looked for only where the plasmon lies under 5 eV.", "At 633 nm, by axis, ε is −1.7 + 10i along a, −4.8 + 17i along b and −13 + 21i along c. Depending on the polarisation, it reflects 47% along a, 57% along b and 68% along c, a contrast of 22 points by the unrounded values.", "The absorption of a small sphere of it in water has no strong, clear peak between 0.5 and 5 eV, but rises to 68 μm² per μm³ by 5 eV. The sphere's plasmon needs ε₁ near −3.5 and a small ε₂.", "From 2.06 eV to 4.15 eV, ε₁ is negative for one polarisation and positive for another, and that is the widest of several such stretches. But to count as hyperbolic it has to be larger in size than ε₂ in both, and no such range is 0.05 eV wide. Within that stretch it comes nearest at 3.01 eV, where ε is 3.1 + 9.5i along a, 3.0 + 15i along b and −3.2 + 9.9i along c."]}, "run_times": {"this_property": ["r²SCAN single point with independent-particle optics (12 atoms, 243 k-points, 207 bands, k·p interpolation between the k-points): 5.7 min on 4 vCPUs (Intel Xeon)."]}}